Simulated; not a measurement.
{"formula": "Ag2VO(P2O7)", "space_group": "P2_1/c", "property": "a calculation that gave no result", "of": {"calculation": "magnetocrystalline anisotropy", "settings": {"functional": "r2SCAN", "self-consistent": false}}, "method": {"name": "magnetocrystalline anisotropy, for the crystal as relaxed in r²SCAN+U (U = 1 eV on V)", "program": "dft"}, "notes": ["The remaining notes are on the crystal's structure and ground state.", "r²SCAN+U can choose the wrong magnetic order, or give one to a crystal that really has none.", "A U can give moments to a compound with one d electron that really has none, as it does the metal SrVO₃, and VO₂, whose ions really pair."], "caution": "The crystal's structure or ground state is in some doubt; see the notes after the results.", "structure": {"cell": {"a": 7.669, "b": 13.746, "c": 6.278, "beta": 99.32}, "sites": [["Ag", "4e", 0.0323, 0.1448, 0.4246], ["Ag", "4e", 0.45, 0.2096, 0.3507], ["V", "4e", 0.2752, 0.5776, 0.7341], ["P", "4e", 0.1381, 0.1265, 0.965], ["P", "4e", 0.328, 0.5209, 0.2509], ["O", "4e", 0.0366, 0.6405, 0.6873], ["O", "4e", 0.1307, 0.0531, 0.1436], ["O", "4e", 0.2157, 0.2235, 0.0487], ["O", "4e", 0.2175, 0.5415, 0.0301], ["O", "4e", 0.2781, 0.5911, 0.4179], ["O", "4e", 0.2766, 0.0866, 0.8161], ["O", "4e", 0.3954, 0.6728, 0.8174], ["O", "4e", 0.4759, 0.0195, 0.2589]], "relaxed_in": "r²SCAN+U (U = 1 eV on V)", "starting_structure": "a measured one from the Crystallography Open Database"}, "ground_state": {"method": "r²SCAN+U", "program": "dft", "energy_above_hull_meV_per_atom": 0, "magnetic_order": "ferrimagnetic", "kind_of_order_is_decided_in_this_method": false}, "notes_on_the_results": {"notes": ["The anisotropy is not settled, since second variation couldn't be solved, and self-consistent runs alone aren't made for an order of so low a symmetry. The finest k-mesh has 18 points, with a smearing of 0.05 eV.", "The remaining notes are on the crystal's structure and ground state.", "The magnetic order is undecided, since the lowest states are too close to rank with confidence.", "The gap depends on the order: in r²SCAN+U and on the same k-points, another state, with opposed spins and no net moment, has a gap that is 0.18 eV wider."]}, "run_times": {"this_calculation": ["r²SCAN single point with force-theorem magnetic anisotropy, stopped by an error (52 atoms, 18 k-points, spin-polarised): 5.8 min on 16 vCPUs (AMD EPYC).", "r²SCAN single point (52 atoms, 18 k-points, spin-polarised): 2.6 min on 16 vCPUs (AMD EPYC).", "pymatgen, Ewald sums of magnetic dipoles: 1 s on 4 vCPUs (AMD EPYC).", "Together these used 2.2 vCPU-hours."]}}